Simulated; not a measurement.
{"formula": "Cr2P", "space_group": "P-62m", "property": "relaxed structure and formation energy", "method": {"name": "r²SCAN", "program": "dft", "known_error": "On magnetic metals in our tests, it missed measured formation enthalpies by 0.08 eV per atom and volumes by 2% on average. Its competing phases and elements may have used any of our builds. Put on one zero, their energies agreed within 0.13 meV per atom in nine of ten, but about one magnetic run in fifty ended in another state."}, "notes": ["A learned potential took the relaxation's first steps, and DFT finished it. No distortion of lower symmetry was looked for, except any that an order of spins or orbitals brings, so the crystal may be unstable against one.", "The hull is built from a list of measured and predicted phases of these elements, in the same method. Most of those were relaxed by a learned potential and then loosely by DFT, which in a few left the potential's cell as it was.", "In our tests the cohesive energies of 22 transition metals missed by 0.4 eV per atom on average, and a compound carries its elements' errors in proportion.", "The states at the Fermi level are averaged over about 0.1 eV.", "A label such as Cr1 counts that element's sites, in the structure's order.", "The formation energy is relative to antiferromagnetic bcc Cr and black P (measured enthalpies usually start from red P or else from white P, which lies higher).", "r²SCAN puts the magnetic metals Cr, Fe and Co too low in energy beside many of their compounds, so one that has been made can seem unstable, most of all where that element is among its competing phases. In our tests, the formation energies of CoSb, Co₂P, Zr₂Co, HfCo₂, FeGe, FeSi and Cr₃Si lay about 0.1 to 0.2 eV per atom above measured ones, but those of Pt's alloys with Cr or Fe (CrPt₃, FePt, FePt₃ and Fe₃Pt) lay about as far below.", "r²SCAN can give a metal moments that are too large, or that the real one lacks, and can choose the wrong order.", "r²SCAN's large moments on Cr made several metals' volumes over 5% too large in our tests."], "caution": "Some of these results are doubtful; see the notes after them.", "values": {"formation_energy_eV_per_atom": -0.406, "energy_above_hull_meV_per_atom": 0, "cohesive_energy_eV_per_atom": 3.86, "band_gap_eV": 0.0, "states_at_fermi_level_per_eV_per_atom": 0.58, "unenhanced_sommerfeld_coefficient_mJ_per_K2_per_mol_of_atoms": 1.38, "density_g_per_cm3": 5.66, "volume_Å3_per_atom": 13.19, "magnetic_order": "ferrimagnetic", "kind_of_order_is_decided_in_this_method": true, "net_moment_μB_per_formula_unit": 0.96, "dimensions_of_bonding": 3, "is_polar": false, "nearest_neighbours_Å": {"Cr–P": 2.36}, "neighbours": {"Cr1": "5 P (1 at 2.48 and 4 at 2.60 Å) and 6 Cr (4 at 2.80 and 2 at 2.81 Å)", "Cr2": "4 P (2 at 2.36 and 2 at 2.38 Å) and 8 Cr (2 at 2.71, 4 at 2.80 and 2 at 2.81 Å) [CrP₄ tetrahedron, angles 97 to 116°]", "P1": "9 Cr (6 at 2.36 and 3 at 2.48 Å) [PCr₉ tricapped trigonal prism]", "P2": "9 Cr (3 at 2.38 and 6 at 2.60 Å) [PCr₉ tricapped trigonal prism]"}, "lowest_mixture_of_other_formulas": [{"formula": "Cr4P3", "space_group": "C2/m", "share_of_atoms": 0.778, "formation_energy_eV_per_atom": -0.501, "structure_is_by_analogy": true}, {"formula": "Cr", "share_of_atoms": 0.222}], "energy_above_that_mixture_meV_per_atom": -16}, "measured": ["The calculation began from the structure of COD 1008867 (Artigas et al., Journal of Solid State Chemistry, 1996, doi:10.1006/jssc.1996.0184).", "Measured on Cr2P (Imm2): volume 12.10 Å³/atom (diffraction)."], "structure": {"cell": {"a": 6.233, "c": 3.529}, "sites": [["Cr", "3f", 0.3976, 0, 0], ["Cr", "3g", 0.7491, 0, 0.5], ["P", "1a", 0, 0, 0], ["P", "2d", "1/3", "2/3", 0.5]], "relaxed_in": "r²SCAN", "before_relaxation": {"source": "a measured one from the Crystallography Open Database", "space_group": "Imm2", "cell": {"a": 6.61, "b": 10.402, "c": 6.337}, "sites": [["Cr", "2a", 0, 0, 0], ["Cr", "2b", 0, 0.5, 0.4421], ["Cr", "4c", 0.2055, 0, 0.6401], ["Cr", "4d", 0, 0.2104, 0.5351], ["Cr", "4d", 0, 0.2908, 0.1132], ["Cr", "8e", 0.2108, 0.3755, 0.7533], ["P", "2a", 0, 0, 0.3539], ["P", "2b", 0, 0.5, 0.9539], ["P", "8e", 0.232, 0.1663, 0.8813]]}}, "notes_on_the_results": {"notes": ["The crystal's relaxation moved far from the starting structure.", "Its volume ends 9% larger than in the measured structure from which it began, which is beyond the usual error.", "The crystal's relaxation began in space group Imm2 with 18 atoms in the primitive cell, and ended within 0.03 Å of the higher symmetry of space group P-62m.", "Through its 5 P, Cr1 shares edges with 12 Cr, and corners with 16 Cr (Cr–P–Cr 120 to 137°). Through its 4 P, Cr2 shares edges with 8 Cr, and corners with 16 Cr (Cr–P–Cr 97 to 141°).", "Another structure of this formula, one built by analogy with a form of V₂P, in space group Pnma, lies 22 meV per atom above the crystal."]}, "run_times": {"relaxation_and_ground_state": ["r²SCAN single point (18 atoms, 48 k-points, spin-polarised): 5.2 min on 4 vCPUs (AMD EPYC).", "r²SCAN single point, 5 runs (18 atoms, 240 k-points, spin-polarised, light settings): 5.0 to 7.5 min each on 16 vCPUs (AMD EPYC), summing to 32 min.", "r²SCAN single point, 5 runs (spin-polarised, light settings): from 3.5 min (18 atoms, 240 k-points) to 12 min (36 atoms, 120 k-points) on 32 vCPUs (AMD EPYC), summing to 32 min.", "r²SCAN relaxation, 9 runs (spin-polarised): from 49 s (18 atoms, 384 k-points, 4 steps) to 1.9 min (36 atoms, 90 k-points, 6 steps) on 16 vCPUs (AMD EPYC), summing to 10 min.", "r²SCAN single point, 68 runs (spin-polarised): from 14 s (18 atoms, 180 k-points, light settings) to 6.3 min (18 atoms, 240 k-points, light settings) on 16 vCPUs (AMD EPYC), summing to 50 min.", "r²SCAN single point, with its SCF unconverged, 5 runs (spin-polarised, light settings): from 6.8 min (18 atoms, 240 k-points) to 16 min (36 atoms, 120 k-points) on 16 vCPUs (AMD EPYC), summing to 47 min.", "r²SCAN single point with band energies (9 atoms, 768 k-points, bands at 304 k-points, spin-polarised): 27 s on 16 vCPUs (AMD EPYC).", "Together these used 55 vCPU-hours."]}}